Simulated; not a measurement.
{"material": "amorphous B₀.₇Y₀.₃O₁.₅ on GaN", "family": "amorphous insulators on GaN and silicon carbide", "design": {"channel": "GaN", "host": "B", "guest": "Y", "share": 0.3, "nitrogen": 0}, "what": "one periodic stack of amorphous B₀.₇Y₀.₃O₁.₅ and GaN(0001), with two interfaces", "formula": "Ga120Y15B35H18N120O84", "method": "Quenched from the melt with the learned potential PET-MAD, and partly relaxed in r²SCAN with the channel's inner planes held. The barriers use this stack's line-up, HSE06 edges for the channel, and dielectric-dependent PBE0 edges for the vibrating glass. The channel is two mirrored halves, whose backs are capped with hydrogen and face each other across a gap.", "check_against_measurements": {"summary": "Barriers for holes were compared with 18 photoemission values from three groups, mostly of simple oxides on GaN. A change of insulator within one group's values was 0.63 eV off, against 1.03 eV for predicting no change, but among the metal oxides alone it was hardly better than predicting no change. Barriers for electrons failed the same check (1.6 eV off, no better than no change), and oxynitrides, the interface's own dipole and the other properties are unchecked.", "properties": {"barrier for holes": {"bar": "missed, with an error in a change of 0.63 eV, where 0.5 was allowed and predicting no change gives 1.03", "least_change_taken_as_resolved": "0.65 eV"}}, "failed": {"barrier for electrons": "an error in a change of 1.63 eV, against a bar of 0.50 and 1.60 for predicting no change"}}, "known_limit": "Against 12 measured cases on GaN and SiC, ten of this method's conduction edges were within about 0.8 eV, as often high as low. MgO's was about 3 eV too low, and that of an oxide of Al and Ti 1.5 eV too high. So a change in the barrier for electrons between insulators was no better than predicting none.", "caveats": ["By our own rule, a cell is partly crystallised if its cations' strongest Bragg peak is over half a perfect crystal's. Glassy ones have 0.15 to 0.4 of it, and some lie between.", "The hybrid's gaps of these glasses can miss those of real films by about 2 eV either way. Silica's is 9.9 eV against a measured 8.9 (Afanas'ev and Stesmans, 2000), and MgO's barriers on GaN are 2.3 eV for holes and 0.1 for electrons, against a measured 1.2 and 2.8 (Supardan and colleagues, 2019)."], "quench_ps": 13.8, "partly_crystallised": false, "strongest_bragg_peak_of_the_cations": 0.158, "barriers_ev": {"electrons": 3.778, "holes": 1.169}, "r2scan_gap_at_one_k_point_ev": 1.882, "largest_force_left_ev_angstrom": 0.023, "structure_from_learned_potential": {"lattice_angstrom": [[9.567, 5.524, 0.0], [-9.567, 5.524, 0.0], [0.0, 0.0, 47.04]], "sites_fractional": [["Ga", 0.0029, 0.5032, 0.5957], ["Ga", 0.1686, 0.84, 0.5982], ["Ga", 0.0055, 0.0171, 0.5952], ["Ga", 0.1739, 0.3366, 0.596], ["Ga", 0.3308, 0.6691, 0.5979], ["Ga", 0.3265, 0.1578, 0.5967], ["Ga", 0.503, 0.4946, 0.5968], ["Ga", 0.677, 0.8327, 0.5965], ["Ga", 0.5047, 0.9983, 0.5944], ["Ga", 0.6667, 0.3335, 0.5921], ["Ga", 0.8372, 0.6698, 0.5958], ["Ga", 0.8345, 0.1661, 0.5958], ["N", 0.1671, 0.6702, 0.5822], ["N", 0.3373, 0.9957, 0.5825], ["N", 0.1724, 0.1731, 0.5804], ["N", 0.3404, 0.5066, 0.5844], ["N", 0.5048, 0.8286, 0.5842], ["N", 0.4944, 0.3263, 0.5825], ["N", 0.6666, 0.6625, 0.5827], ["N", 0.8318, 0.0016, 0.5814], ["N", 0.6688, 0.1676, 0.5814], ["N", 0.8374, 0.5039, 0.5822], ["N", 0.0031, 0.8432, 0.5842], ["N", 0.0026, 0.3352, 0.584], ["Ga", 0.1671, 0.6677, 0.5413], ["Ga", 0.3332, 0.9991, 0.5413], ["Ga", 0.1675, 0.1674, 0.5403], ["Ga", 0.3345, 0.5013, 0.542], ["Ga", 0.5004, 0.8317, 0.5418], ["Ga", 0.4977, 0.3319, 0.541], ["Ga", 0.6663, 0.666, 0.5413], ["Ga", 0.833, 0.0001, 0.5406], ["Ga", 0.6669, 0.1662, 0.5404], ["Ga", 0.8349, 0.5015, 0.5407], ["Ga", 0.0014, 0.8353, 0.5419], ["Ga", 0.0005, 0.3335, 0.5416], ["N", 0.0, 0.5, 0.5276], ["N", 0.1667, 0.8333, 0.5276], ["N", 0.0, 0.0, 0.5276], ["N", 0.1667, 0.3333, 0.5276], ["N", 0.3333, 0.6667, 0.5276], ["N", 0.3333, 0.1667, 0.5276], ["N", 0.5, 0.5, 0.5276], ["N", 0.6667, 0.8333, 0.5276], ["N", 0.5, 0.0, 0.5276], ["N", 0.6667, 0.3333, 0.5276], ["N", 0.8333, 0.6667, 0.5276], ["N", 0.8333, 0.1667, 0.5276], ["Ga", 0.0, 0.5, 0.486], ["Ga", 0.1667, 0.8333, 0.486], ["Ga", 0.0, 0.0, 0.486], ["Ga", 0.1667, 0.3333, 0.486], ["Ga", 0.3333, 0.6667, 0.486], ["Ga", 0.3333, 0.1667, 0.486], ["Ga", 0.5, 0.5, 0.486], ["Ga", 0.6667, 0.8333, 0.486], ["Ga", 0.5, 0.0, 0.486], ["Ga", 0.6667, 0.3333, 0.486], ["Ga", 0.8333, 0.6667, 0.486], ["Ga", 0.8333, 0.1667, 0.486], ["N", 0.1667, 0.6667, 0.4724], ["N", 0.3333, 1.0, 0.4724], ["N", 0.1667, 0.1667, 0.4724], ["N", 0.3333, 0.5, 0.4724], ["N", 0.5, 0.8333, 0.4724], ["N", 0.5, 0.3333, 0.4724], ["N", 0.6667, 0.6667, 0.4724], ["N", 0.8333, 1.0, 0.4724], ["N", 0.6667, 0.1667, 0.4724], ["N", 0.8333, 0.5, 0.4724], ["N", 0.0, 0.8333, 0.4724], ["N", 1.0, 0.3333, 0.4724], ["Ga", 0.1667, 0.6667, 0.4308], ["Ga", 0.3333, 1.0, 0.4308], ["Ga", 0.1667, 0.1667, 0.4308], ["Ga", 0.3333, 0.5, 0.4308], ["Ga", 0.5, 0.8333, 0.4308], ["Ga", 0.5, 0.3333, 0.4308], ["Ga", 0.6667, 0.6667, 0.4308], ["Ga", 0.8333, 1.0, 0.4308], ["Ga", 0.6667, 0.1667, 0.4308], ["Ga", 0.8333, 0.5, 0.4308], ["Ga", 0.0, 0.8333, 0.4308], ["Ga", 1.0, 0.3333, 0.4308], ["N", 0.0, 0.5, 0.4172], ["N", 0.1667, 0.8333, 0.4172], ["N", 0.0, 0.0, 0.4172], ["N", 0.1667, 0.3333, 0.4172], ["N", 0.3333, 0.6667, 0.4172], ["N", 0.3333, 0.1667, 0.4172], ["N", 0.5, 0.5, 0.4172], ["N", 0.6667, 0.8333, 0.4172], ["N", 0.5, 0.0, 0.4172], ["N", 0.6667, 0.3333, 0.4172], ["N", 0.8333, 0.6667, 0.4172], ["N", 0.8333, 0.1667, 0.4172], ["Ga", 0.0, 0.5, 0.3756], ["Ga", 0.1667, 0.8333, 0.3756], ["Ga", 0.0, 0.0, 0.3756], ["Ga", 0.1667, 0.3333, 0.3756], ["Ga", 0.3333, 0.6667, 0.3756], ["Ga", 0.3333, 0.1667, 0.3756], ["Ga", 0.5, 0.5, 0.3756], ["Ga", 0.6667, 0.8333, 0.3756], ["Ga", 0.5, 0.0, 0.3756], ["Ga", 0.6667, 0.3333, 0.3756], ["Ga", 0.8333, 0.6667, 0.3756], ["Ga", 0.8333, 0.1667, 0.3756], ["N", 0.1667, 0.6667, 0.362], ["N", 0.3333, 1.0, 0.362], ["N", 0.1667, 0.1667, 0.362], ["N", 0.3333, 0.5, 0.362], ["N", 0.5, 0.8333, 0.362], ["N", 0.5, 0.3333, 0.362], ["N", 0.6667, 0.6667, 0.362], ["N", 0.8333, 1.0, 0.362], ["N", 0.6667, 0.1667, 0.362], ["N", 0.8333, 0.5, 0.362], ["N", 0.0, 0.8333, 0.362], ["N", 1.0, 0.3333, 0.362], ["H", 0.3333, 1.0, 0.3403], ["H", 0.1667, 0.1667, 0.3403], ["H", 0.3333, 0.5, 0.3403], ["H", 0.5, 0.8333, 0.3403], ["H", 0.6667, 0.6667, 0.3403], ["H", 0.6667, 0.1667, 0.3403], ["H", 0.8333, 0.5, 0.3403], ["H", 0.0, 0.8333, 0.3403], ["H", 1.0, 0.3333, 0.3403], ["Ga", 0.0009, 0.4931, 0.9995], ["Ga", 0.1676, 0.8251, 0.0], ["Ga", 0.9929, 0.9905, 0.0015], ["Ga", 0.1658, 0.325, 0.0011], ["Ga", 0.3304, 0.6608, 0.0014], ["Ga", 0.3332, 0.1657, 0.9998], ["Ga", 0.5014, 0.4976, 0.9997], ["Ga", 0.6595, 0.8198, 0.9988], ["Ga", 0.502, 0.996, 0.0006], ["Ga", 0.6644, 0.323, 0.9988], ["Ga", 0.8306, 0.6555, 0.9996], ["Ga", 0.8325, 0.1565, 0.0006], ["N", 0.1641, 0.6592, 0.0156], ["N", 0.3324, 0.9977, 0.0125], ["N", 0.1619, 0.1564, 0.0139], ["N", 0.3324, 0.4938, 0.0137], ["N", 0.4978, 0.8273, 0.0135], ["N", 0.5016, 0.3314, 0.0131], ["N", 0.6671, 0.6605, 0.0141], ["N", 0.8251, 0.9865, 0.0139], ["N", 0.67, 0.1622, 0.0142], ["N", 0.8323, 0.4891, 0.0128], ["N", 0.9984, 0.8257, 0.0123], ["N", 0.9995, 0.3262, 0.0132], ["Ga", 0.1662, 0.6655, 0.0559], ["Ga", 0.3332, 0.9998, 0.0547], ["Ga", 0.1664, 0.1654, 0.0555], ["Ga", 0.3337, 0.4995, 0.0552], ["Ga", 0.5002, 0.8327, 0.0551], ["Ga", 0.5009, 0.3337, 0.0548], ["Ga", 0.6668, 0.6662, 0.0551], ["Ga", 0.8315, 0.9979, 0.0553], ["Ga", 0.6675, 0.1668, 0.0553], ["Ga", 0.8333, 0.4981, 0.0546], ["Ga", 0.9998, 0.8317, 0.0548], ["Ga", 1.0, 0.3331, 0.055], ["N", 0.0, 0.5, 0.0688], ["N", 0.1667, 0.8333, 0.0688], ["N", 0.0, 0.0, 0.0688], ["N", 0.1667, 0.3333, 0.0688], ["N", 0.3333, 0.6667, 0.0688], ["N", 0.3333, 0.1667, 0.0688], ["N", 0.5, 0.5, 0.0688], ["N", 0.6667, 0.8333, 0.0688], ["N", 0.5, 0.0, 0.0688], ["N", 0.6667, 0.3333, 0.0688], ["N", 0.8333, 0.6667, 0.0688], ["N", 0.8333, 0.1667, 0.0688], ["Ga", 0.0, 0.5, 0.1104], ["Ga", 0.1667, 0.8333, 0.1104], ["Ga", 0.0, 0.0, 0.1104], ["Ga", 0.1667, 0.3333, 0.1104], ["Ga", 0.3333, 0.6667, 0.1104], ["Ga", 0.3333, 0.1667, 0.1104], ["Ga", 0.5, 0.5, 0.1104], ["Ga", 0.6667, 0.8333, 0.1104], ["Ga", 0.5, 0.0, 0.1104], ["Ga", 0.6667, 0.3333, 0.1104], ["Ga", 0.8333, 0.6667, 0.1104], ["Ga", 0.8333, 0.1667, 0.1104], ["N", 0.1667, 0.6667, 0.124], ["N", 0.3333, 1.0, 0.124], ["N", 0.1667, 0.1667, 0.124], ["N", 0.3333, 0.5, 0.124], ["N", 0.5, 0.8333, 0.124], ["N", 0.5, 0.3333, 0.124], ["N", 0.6667, 0.6667, 0.124], ["N", 0.8333, 1.0, 0.124], ["N", 0.6667, 0.1667, 0.124], ["N", 0.8333, 0.5, 0.124], ["N", 0.0, 0.8333, 0.124], ["N", 1.0, 0.3333, 0.124], ["Ga", 0.1667, 0.6667, 0.1656], ["Ga", 0.3333, 1.0, 0.1656], ["Ga", 0.1667, 0.1667, 0.1656], ["Ga", 0.3333, 0.5, 0.1656], ["Ga", 0.5, 0.8333, 0.1656], ["Ga", 0.5, 0.3333, 0.1656], ["Ga", 0.6667, 0.6667, 0.1656], ["Ga", 0.8333, 1.0, 0.1656], ["Ga", 0.6667, 0.1667, 0.1656], ["Ga", 0.8333, 0.5, 0.1656], ["Ga", 0.0, 0.8333, 0.1656], ["Ga", 1.0, 0.3333, 0.1656], ["N", 0.0, 0.5, 0.1792], ["N", 0.1667, 0.8333, 0.1792], ["N", 0.0, 0.0, 0.1792], ["N", 0.1667, 0.3333, 0.1792], ["N", 0.3333, 0.6667, 0.1792], ["N", 0.3333, 0.1667, 0.1792], ["N", 0.5, 0.5, 0.1792], ["N", 0.6667, 0.8333, 0.1792], ["N", 0.5, 0.0, 0.1792], ["N", 0.6667, 0.3333, 0.1792], ["N", 0.8333, 0.6667, 0.1792], ["N", 0.8333, 0.1667, 0.1792], ["Ga", 0.0, 0.5, 0.2208], ["Ga", 0.1667, 0.8333, 0.2208], ["Ga", 0.0, 0.0, 0.2208], ["Ga", 0.1667, 0.3333, 0.2208], ["Ga", 0.3333, 0.6667, 0.2208], ["Ga", 0.3333, 0.1667, 0.2208], ["Ga", 0.5, 0.5, 0.2208], ["Ga", 0.6667, 0.8333, 0.2208], ["Ga", 0.5, 0.0, 0.2208], ["Ga", 0.6667, 0.3333, 0.2208], ["Ga", 0.8333, 0.6667, 0.2208], ["Ga", 0.8333, 0.1667, 0.2208], ["N", 0.1667, 0.6667, 0.2345], ["N", 0.3333, 1.0, 0.2345], ["N", 0.1667, 0.1667, 0.2345], ["N", 0.3333, 0.5, 0.2345], ["N", 0.5, 0.8333, 0.2345], ["N", 0.5, 0.3333, 0.2345], ["N", 0.6667, 0.6667, 0.2345], ["N", 0.8333, 1.0, 0.2345], ["N", 0.6667, 0.1667, 0.2345], ["N", 0.8333, 0.5, 0.2345], ["N", 0.0, 0.8333, 0.2345], ["N", 1.0, 0.3333, 0.2345], ["H", 0.3333, 1.0, 0.2561], ["H", 0.1667, 0.1667, 0.2561], ["H", 0.3333, 0.5, 0.2561], ["H", 0.5, 0.8333, 0.2561], ["H", 0.6667, 0.6667, 0.2561], ["H", 0.6667, 0.1667, 0.2561], ["H", 0.8333, 0.5, 0.2561], ["H", 0.0, 0.8333, 0.2561], ["H", 1.0, 0.3333, 0.2561], ["O", 0.2648, 0.3003, 0.8556], ["O", 0.5373, 0.4693, 0.636], ["O", 0.8505, 0.7971, 0.7943], ["O", 0.9005, 0.4923, 0.7059], ["O", 0.1869, 0.6252, 0.9044], ["O", 0.2826, 0.6777, 0.6366], ["Y", 0.83, 0.3643, 0.6668], ["O", 0.3436, 0.2141, 0.9615], ["O", 0.5344, 0.1391, 0.9209], ["O", 0.676, 0.4588, 0.6738], ["B", 0.8812, 0.8631, 0.8642], ["O", 0.948, 0.4967, 0.8829], ["O", 0.6488, 0.3412, 0.8854], ["O", 0.7879, 0.1672, 0.6349], ["B", 0.5154, 0.6517, 0.8926], ["Y", 0.1831, 0.0132, 0.6721], ["B", 0.2511, 0.3992, 0.7449], ["O", 0.0637, 0.726, 0.8387], ["B", 0.8204, 0.6585, 0.9369], ["O", 0.6733, 0.8829, 0.6901], ["O", 0.7856, 0.5992, 0.9628], ["O", 0.5254, 0.018, 0.9626], ["B", 0.7644, 0.1863, 0.8038], ["O", 0.14, 0.7831, 0.6366], ["O", 0.0225, 0.8919, 0.8629], ["B", 0.0669, 0.5697, 0.8932], ["O", 0.4192, 0.8516, 0.7738], ["B", 0.7201, 0.6211, 0.8853], ["O", 0.3802, 0.1443, 0.8891], ["O", 0.0776, 0.8399, 0.7104], ["O", 0.4684, 0.6703, 0.6803], ["O", 0.1319, 0.0105, 0.9268], ["B", 0.0137, 0.9222, 0.9384], ["O", 1.0, 0.1135, 0.6282], ["O", 0.6698, 0.9199, 0.7841], ["O", 0.6648, 0.2249, 0.7989], ["O", 0.1526, 0.2775, 0.7585], ["Y", 0.1833, 0.1235, 0.8869], ["O", 0.2936, 0.6517, 0.962], ["O", 0.9746, 0.1449, 0.7235], ["O", 0.7865, 0.7681, 0.8827], ["B", 0.4686, 0.0928, 0.8936], ["Y", 0.8702, 0.0496, 0.6726], ["O", 0.1823, 0.124, 0.7261], ["O", 0.4554, 0.8502, 0.7243], ["B", 0.1669, 0.6543, 0.9603], ["O", 0.1807, 0.3047, 0.9617], ["O", 0.2957, 0.9086, 0.6916], ["B", 0.1511, 0.6644, 0.638], ["Y", 0.464, 0.4661, 0.6823], ["B", 0.7367, 0.6676, 0.7974], ["O", 0.4895, 0.521, 0.9603], ["O", 0.0549, 0.2439, 0.8294], ["O", 0.7461, 0.5578, 0.8613], ["O", 0.9168, 0.8657, 0.6682], ["B", 0.5476, 0.8833, 0.7784], ["Y", 0.5361, 0.3504, 0.9209], ["O", 0.4982, 0.0175, 0.8764], ["O", 0.3235, 0.3762, 0.722], ["O", 0.1601, 0.7725, 0.9628], ["O", 0.0754, 0.665, 0.7895], ["Y", 0.2241, 0.473, 0.928], ["B", 0.2881, 0.2376, 0.7138], ["B", 0.6022, 0.741, 0.6919], ["B", 0.1984, 0.3218, 0.8332], ["B", 0.7172, 0.4222, 0.8639], ["B", 0.1165, 0.2085, 0.6448], ["O", 0.8715, 0.6708, 0.7452], ["O", 0.2495, 0.8471, 0.7418], ["B", 0.6347, 0.4348, 0.646], ["O", 0.2556, 0.0832, 0.631], ["O", 0.6227, 0.7755, 0.9602], ["O", 0.3641, 0.2326, 0.6918], ["O", 0.7525, 0.8532, 0.6339], ["O", 0.2763, 0.4269, 0.8144], ["B", 0.0645, 0.636, 0.8178], ["O", 0.9264, 0.2634, 0.6888], ["O", 0.2662, 0.52, 0.7524], ["O", 0.8138, 0.1509, 0.8871], ["O", 0.6193, 0.6418, 0.8106], ["O", 0.6526, 0.6579, 0.7014], ["B", 0.0779, 0.1389, 0.7446], ["B", 0.2079, 0.8612, 0.7144], ["B", 0.3758, 0.8465, 0.7451], ["O", 0.7457, 0.5509, 0.7863], ["O", 0.5337, 0.3205, 0.8216], ["O", 0.1077, 0.9396, 0.815], ["B", 0.5633, 0.1372, 0.949], ["O", 0.7518, 0.3646, 0.84], ["Y", 0.097, 0.4257, 0.786], ["O", 0.5109, 0.7369, 0.8738], ["O", 0.932, 0.787, 0.9317], ["O", 0.9554, 0.98, 0.9607], ["O", 0.829, 0.6813, 0.635], ["B", 0.6422, 0.3015, 0.8192], ["O", 0.1076, 0.1665, 0.672], ["O", 0.8426, 0.4487, 0.7558], ["O", 0.8451, 0.9441, 0.8492], ["O", 0.0156, 0.0299, 0.7641], ["O", 0.756, 0.1136, 0.8288], ["O", 0.9312, 0.0826, 0.9196], ["Y", 0.4842, 0.4719, 0.8362], ["Y", 0.0484, 0.8455, 0.7718], ["B", 0.6527, 0.0983, 0.6467], ["O", 0.5364, 0.995, 0.6334], ["B", 0.8309, 0.7981, 0.6451], ["O", 0.6271, 0.274, 0.9603], ["B", 0.5345, 0.6513, 0.9484], ["O", 0.6807, 0.358, 0.6312], ["O", 0.2115, 0.3355, 0.6344], ["B", 0.9043, 0.4368, 0.7318], ["Y", 0.6493, 0.9617, 0.8653], ["O", 0.3016, 0.3125, 0.9206], ["O", 0.9717, 0.3592, 0.7352], ["Y", 0.464, 0.8721, 0.6787], ["O", 0.7369, 0.5788, 0.9146], ["B", 0.9612, 0.2573, 0.7164], ["B", 0.9131, 0.0723, 0.9484], ["Y", 0.8981, 0.0239, 0.804], ["B", 0.9289, 0.1854, 0.9025], ["O", 0.0511, 0.3075, 0.8979], ["B", 0.0689, 0.853, 0.8372], ["O", 0.5544, 0.5523, 0.8849], ["O", 0.0551, 0.511, 0.8262], ["Y", 0.9278, 0.3223, 0.854], ["O", 0.0269, 0.5308, 0.6366], ["O", 0.4712, 0.6416, 0.9213], ["O", 0.0511, 0.5188, 0.9604], ["O", 0.6462, 0.1243, 0.6743], ["B", 0.8178, 0.5571, 0.7628], ["O", 0.8623, 0.1412, 0.9626], ["B", 0.2711, 0.2673, 0.9486], ["Y", 0.86, 0.6744, 0.6999], ["O", 0.8784, 0.2222, 0.7875]]}, "structure_after_r2scan": {"lattice_angstrom": [[9.567, 5.524, 0.0], [-9.567, 5.524, 0.0], [0.0, 0.0, 47.04]], "sites_fractional": [["Ga", 0.001, 0.5033, 0.596], ["Ga", 0.1676, 0.8378, 0.5981], ["Ga", 0.0049, 0.0187, 0.5954], ["Ga", 0.1737, 0.3386, 0.5956], ["Ga", 0.3297, 0.6685, 0.5976], ["Ga", 0.3273, 0.1604, 0.5976], ["Ga", 0.5023, 0.4971, 0.597], ["Ga", 0.6753, 0.8344, 0.5974], ["Ga", 0.5035, 0.9995, 0.5955], ["Ga", 0.6659, 0.3361, 0.5932], ["Ga", 0.837, 0.6727, 0.5965], ["Ga", 0.8336, 0.1679, 0.5965], ["N", 0.1654, 0.6694, 0.5819], ["N", 0.3361, 0.9972, 0.5832], ["N", 0.1724, 0.1738, 0.5807], ["N", 0.3405, 0.5075, 0.5838], ["N", 0.5039, 0.8307, 0.5845], ["N", 0.4947, 0.329, 0.5827], ["N", 0.6668, 0.6652, 0.583], ["N", 0.8312, 0.0031, 0.5818], ["N", 0.6678, 0.1697, 0.5821], ["N", 0.8364, 0.5058, 0.5826], ["N", 0.0035, 0.8449, 0.5844], ["N", 0.0014, 0.3359, 0.584], ["Ga", 0.1667, 0.6675, 0.5412], ["Ga", 0.3333, 0.9994, 0.5417], ["Ga", 0.1678, 0.1675, 0.5405], ["Ga", 0.3348, 0.5016, 0.5418], ["Ga", 0.5005, 0.8322, 0.5421], ["Ga", 0.4978, 0.3321, 0.5413], ["Ga", 0.6664, 0.6665, 0.5415], ["Ga", 0.8328, 0.0003, 0.5409], ["Ga", 0.6668, 0.1666, 0.5408], ["Ga", 0.8347, 0.5017, 0.541], ["Ga", 0.0013, 0.8355, 0.542], ["Ga", 0.0001, 0.3335, 0.5417], ["N", 0.0, 0.5, 0.5276], ["N", 0.1667, 0.8333, 0.5276], ["N", 0.0, 0.0, 0.5276], ["N", 0.1667, 0.3333, 0.5276], ["N", 0.3333, 0.6667, 0.5276], ["N", 0.3333, 0.1667, 0.5276], ["N", 0.5, 0.5, 0.5276], ["N", 0.6667, 0.8333, 0.5276], ["N", 0.5, 0.0, 0.5276], ["N", 0.6667, 0.3333, 0.5276], ["N", 0.8333, 0.6667, 0.5276], ["N", 0.8333, 0.1667, 0.5276], ["Ga", 0.0, 0.5, 0.486], ["Ga", 0.1667, 0.8333, 0.486], ["Ga", 0.0, 0.0, 0.486], ["Ga", 0.1667, 0.3333, 0.486], ["Ga", 0.3333, 0.6667, 0.486], ["Ga", 0.3333, 0.1667, 0.486], ["Ga", 0.5, 0.5, 0.486], ["Ga", 0.6667, 0.8333, 0.486], ["Ga", 0.5, 0.0, 0.486], ["Ga", 0.6667, 0.3333, 0.486], ["Ga", 0.8333, 0.6667, 0.486], ["Ga", 0.8333, 0.1667, 0.486], ["N", 0.1667, 0.6667, 0.4724], ["N", 0.3333, 1.0, 0.4724], ["N", 0.1667, 0.1667, 0.4724], ["N", 0.3333, 0.5, 0.4724], ["N", 0.5, 0.8333, 0.4724], ["N", 0.5, 0.3333, 0.4724], ["N", 0.6667, 0.6667, 0.4724], ["N", 0.8333, 1.0, 0.4724], ["N", 0.6667, 0.1667, 0.4724], ["N", 0.8333, 0.5, 0.4724], ["N", 0.0, 0.8333, 0.4724], ["N", 1.0, 0.3333, 0.4724], ["Ga", 0.1667, 0.6667, 0.4308], ["Ga", 0.3333, 1.0, 0.4308], ["Ga", 0.1667, 0.1667, 0.4308], ["Ga", 0.3333, 0.5, 0.4308], ["Ga", 0.5, 0.8333, 0.4308], ["Ga", 0.5, 0.3333, 0.4308], ["Ga", 0.6667, 0.6667, 0.4308], ["Ga", 0.8333, 1.0, 0.4308], ["Ga", 0.6667, 0.1667, 0.4308], ["Ga", 0.8333, 0.5, 0.4308], ["Ga", 0.0, 0.8333, 0.4308], ["Ga", 1.0, 0.3333, 0.4308], ["N", 0.0, 0.5, 0.4172], ["N", 0.1667, 0.8333, 0.4172], ["N", 0.0, 0.0, 0.4172], ["N", 0.1667, 0.3333, 0.4172], ["N", 0.3333, 0.6667, 0.4172], ["N", 0.3333, 0.1667, 0.4172], ["N", 0.5, 0.5, 0.4172], ["N", 0.6667, 0.8333, 0.4172], ["N", 0.5, 0.0, 0.4172], ["N", 0.6667, 0.3333, 0.4172], ["N", 0.8333, 0.6667, 0.4172], ["N", 0.8333, 0.1667, 0.4172], ["Ga", 0.0, 0.5, 0.3756], ["Ga", 0.1667, 0.8333, 0.3756], ["Ga", 0.0, 0.0, 0.3756], ["Ga", 0.1667, 0.3333, 0.3756], ["Ga", 0.3333, 0.6667, 0.3756], ["Ga", 0.3333, 0.1667, 0.3756], ["Ga", 0.5, 0.5, 0.3756], ["Ga", 0.6667, 0.8333, 0.3756], ["Ga", 0.5, 0.0, 0.3756], ["Ga", 0.6667, 0.3333, 0.3756], ["Ga", 0.8333, 0.6667, 0.3756], ["Ga", 0.8333, 0.1667, 0.3756], ["N", 0.1667, 0.6667, 0.362], ["N", 0.3333, 1.0, 0.362], ["N", 0.1667, 0.1667, 0.362], ["N", 0.3333, 0.5, 0.362], ["N", 0.5, 0.8333, 0.362], ["N", 0.5, 0.3333, 0.362], ["N", 0.6667, 0.6667, 0.362], ["N", 0.8333, 1.0, 0.362], ["N", 0.6667, 0.1667, 0.362], ["N", 0.8333, 0.5, 0.362], ["N", 0.0, 0.8333, 0.362], ["N", 1.0, 0.3333, 0.362], ["H", 0.3333, 1.0, 0.3403], ["H", 0.1667, 0.1667, 0.3403], ["H", 0.3333, 0.5, 0.3403], ["H", 0.5, 0.8333, 0.3403], ["H", 0.6667, 0.6667, 0.3403], ["H", 0.6667, 0.1667, 0.3403], ["H", 0.8333, 0.5, 0.3403], ["H", 0.0, 0.8333, 0.3403], ["H", 1.0, 0.3333, 0.3403], ["Ga", 0.0013, 0.4976, 0.9996], ["Ga", 0.1677, 0.8299, 0.0004], ["Ga", 0.9935, 0.9957, 0.0015], ["Ga", 0.1658, 0.3297, 0.0008], ["Ga", 0.3299, 0.6652, 0.0014], ["Ga", 0.3336, 0.1717, 0.0], ["Ga", 0.5019, 0.5026, 0.9995], ["Ga", 0.6609, 0.8254, 0.999], ["Ga", 0.5019, 0.0009, 0.9995], ["Ga", 0.6646, 0.3275, 0.9992], ["Ga", 0.8315, 0.6608, 0.9998], ["Ga", 0.8329, 0.1612, 0.0005], ["N", 0.1644, 0.6635, 0.0159], ["N", 0.3332, 0.0027, 0.0125], ["N", 0.162, 0.1613, 0.0139], ["N", 0.3329, 0.4981, 0.0135], ["N", 0.498, 0.8326, 0.0132], ["N", 0.5025, 0.3365, 0.0135], ["N", 0.6676, 0.6648, 0.0141], ["N", 0.8262, 0.9914, 0.014], ["N", 0.6697, 0.1656, 0.014], ["N", 0.8327, 0.4939, 0.0128], ["N", 0.9989, 0.8308, 0.0125], ["N", 0.9999, 0.3306, 0.0133], ["Ga", 0.1662, 0.666, 0.056], ["Ga", 0.3335, 0.0005, 0.0545], ["Ga", 0.1663, 0.166, 0.0554], ["Ga", 0.3337, 0.5, 0.0551], ["Ga", 0.5001, 0.8337, 0.0548], ["Ga", 0.5011, 0.3346, 0.0549], ["Ga", 0.6667, 0.6666, 0.0551], ["Ga", 0.8316, 0.9985, 0.0553], ["Ga", 0.6673, 0.1669, 0.0551], ["Ga", 0.8333, 0.4987, 0.0546], ["Ga", 0.9997, 0.8325, 0.0548], ["Ga", 0.0, 0.3336, 0.0549], ["N", 0.0, 0.5, 0.0688], ["N", 0.1667, 0.8333, 0.0688], ["N", 0.0, 0.0, 0.0688], ["N", 0.1667, 0.3333, 0.0688], ["N", 0.3333, 0.6667, 0.0688], ["N", 0.3333, 0.1667, 0.0688], ["N", 0.5, 0.5, 0.0688], ["N", 0.6667, 0.8333, 0.0688], ["N", 0.5, 0.0, 0.0688], ["N", 0.6667, 0.3333, 0.0688], ["N", 0.8333, 0.6667, 0.0688], ["N", 0.8333, 0.1667, 0.0688], ["Ga", 0.0, 0.5, 0.1104], ["Ga", 0.1667, 0.8333, 0.1104], ["Ga", 0.0, 0.0, 0.1104], ["Ga", 0.1667, 0.3333, 0.1104], ["Ga", 0.3333, 0.6667, 0.1104], ["Ga", 0.3333, 0.1667, 0.1104], ["Ga", 0.5, 0.5, 0.1104], ["Ga", 0.6667, 0.8333, 0.1104], ["Ga", 0.5, 0.0, 0.1104], ["Ga", 0.6667, 0.3333, 0.1104], ["Ga", 0.8333, 0.6667, 0.1104], ["Ga", 0.8333, 0.1667, 0.1104], ["N", 0.1667, 0.6667, 0.124], ["N", 0.3333, 1.0, 0.124], ["N", 0.1667, 0.1667, 0.124], ["N", 0.3333, 0.5, 0.124], ["N", 0.5, 0.8333, 0.124], ["N", 0.5, 0.3333, 0.124], ["N", 0.6667, 0.6667, 0.124], ["N", 0.8333, 1.0, 0.124], ["N", 0.6667, 0.1667, 0.124], ["N", 0.8333, 0.5, 0.124], ["N", 0.0, 0.8333, 0.124], ["N", 1.0, 0.3333, 0.124], ["Ga", 0.1667, 0.6667, 0.1656], ["Ga", 0.3333, 1.0, 0.1656], ["Ga", 0.1667, 0.1667, 0.1656], ["Ga", 0.3333, 0.5, 0.1656], ["Ga", 0.5, 0.8333, 0.1656], ["Ga", 0.5, 0.3333, 0.1656], ["Ga", 0.6667, 0.6667, 0.1656], ["Ga", 0.8333, 1.0, 0.1656], ["Ga", 0.6667, 0.1667, 0.1656], ["Ga", 0.8333, 0.5, 0.1656], ["Ga", 0.0, 0.8333, 0.1656], ["Ga", 1.0, 0.3333, 0.1656], ["N", 0.0, 0.5, 0.1792], ["N", 0.1667, 0.8333, 0.1792], ["N", 0.0, 0.0, 0.1792], ["N", 0.1667, 0.3333, 0.1792], ["N", 0.3333, 0.6667, 0.1792], ["N", 0.3333, 0.1667, 0.1792], ["N", 0.5, 0.5, 0.1792], ["N", 0.6667, 0.8333, 0.1792], ["N", 0.5, 0.0, 0.1792], ["N", 0.6667, 0.3333, 0.1792], ["N", 0.8333, 0.6667, 0.1792], ["N", 0.8333, 0.1667, 0.1792], ["Ga", 0.0, 0.5, 0.2208], ["Ga", 0.1667, 0.8333, 0.2208], ["Ga", 0.0, 0.0, 0.2208], ["Ga", 0.1667, 0.3333, 0.2208], ["Ga", 0.3333, 0.6667, 0.2208], ["Ga", 0.3333, 0.1667, 0.2208], ["Ga", 0.5, 0.5, 0.2208], ["Ga", 0.6667, 0.8333, 0.2208], ["Ga", 0.5, 0.0, 0.2208], ["Ga", 0.6667, 0.3333, 0.2208], ["Ga", 0.8333, 0.6667, 0.2208], ["Ga", 0.8333, 0.1667, 0.2208], ["N", 0.1667, 0.6667, 0.2345], ["N", 0.3333, 1.0, 0.2345], ["N", 0.1667, 0.1667, 0.2345], ["N", 0.3333, 0.5, 0.2345], ["N", 0.5, 0.8333, 0.2345], ["N", 0.5, 0.3333, 0.2345], ["N", 0.6667, 0.6667, 0.2345], ["N", 0.8333, 1.0, 0.2345], ["N", 0.6667, 0.1667, 0.2345], ["N", 0.8333, 0.5, 0.2345], ["N", 0.0, 0.8333, 0.2345], ["N", 1.0, 0.3333, 0.2345], ["H", 0.3333, 1.0, 0.2561], ["H", 0.1667, 0.1667, 0.2561], ["H", 0.3333, 0.5, 0.2561], ["H", 0.5, 0.8333, 0.2561], ["H", 0.6667, 0.6667, 0.2561], ["H", 0.6667, 0.1667, 0.2561], ["H", 0.8333, 0.5, 0.2561], ["H", 0.0, 0.8333, 0.2561], ["H", 1.0, 0.3333, 0.2561], ["O", 0.2568, 0.3192, 0.8565], ["O", 0.5343, 0.4791, 0.6366], ["O", 0.8538, 0.8222, 0.7969], ["O", 0.8951, 0.5057, 0.7078], ["O", 0.1755, 0.6389, 0.9078], ["O", 0.275, 0.6624, 0.6354], ["Y", 0.8287, 0.3777, 0.6681], ["O", 0.3465, 0.2326, 0.9628], ["O", 0.501, 0.1577, 0.9225], ["O", 0.6723, 0.4711, 0.6746], ["B", 0.8795, 0.8856, 0.8658], ["O", 0.9366, 0.5117, 0.8861], ["O", 0.6329, 0.3636, 0.8868], ["O", 0.7891, 0.1745, 0.6356], ["B", 0.5096, 0.6689, 0.8931], ["Y", 0.1974, 0.0422, 0.6747], ["B", 0.2512, 0.4246, 0.7467], ["O", 0.0614, 0.7415, 0.8422], ["B", 0.827, 0.6808, 0.937], ["O", 0.6825, 0.9047, 0.6939], ["O", 0.794, 0.6164, 0.9625], ["O", 0.5204, 0.0309, 0.9615], ["B", 0.7589, 0.2071, 0.8052], ["O", 0.1472, 0.7841, 0.6364], ["O", 0.0155, 0.9031, 0.8661], ["B", 0.0556, 0.5848, 0.8965], ["O", 0.4087, 0.8714, 0.7782], ["B", 0.7149, 0.6447, 0.8861], ["O", 0.3613, 0.1267, 0.8831], ["O", 0.0834, 0.8613, 0.7102], ["O", 0.4749, 0.6963, 0.6828], ["O", 0.1424, 0.0324, 0.9278], ["B", 0.0233, 0.9409, 0.9386], ["O", 0.0014, 0.1131, 0.629], ["O", 0.6546, 0.9318, 0.7911], ["O", 0.6613, 0.2482, 0.8006], ["O", 0.155, 0.3017, 0.7604], ["Y", 0.1842, 0.1354, 0.886], ["O", 0.2915, 0.6576, 0.9624], ["O", 0.9796, 0.1636, 0.7253], ["O", 0.7749, 0.7921, 0.8831], ["B", 0.456, 0.0978, 0.8946], ["Y", 0.8726, 0.0618, 0.673], ["O", 0.1897, 0.1493, 0.7289], ["O", 0.4603, 0.8757, 0.7294], ["B", 0.1649, 0.6613, 0.9603], ["O", 0.1776, 0.314, 0.9613], ["O", 0.309, 0.9405, 0.6951], ["B", 0.1503, 0.661, 0.6376], ["Y", 0.4688, 0.4901, 0.6833], ["B", 0.7419, 0.6902, 0.7992], ["O", 0.4945, 0.534, 0.96], ["O", 0.0503, 0.2698, 0.8292], ["O", 0.7461, 0.5821, 0.8628], ["O", 0.9119, 0.8743, 0.6693], ["B", 0.5352, 0.8985, 0.7837], ["Y", 0.5439, 0.3846, 0.9246], ["O", 0.5085, 0.026, 0.8825], ["O", 0.3228, 0.4026, 0.7234], ["O", 0.159, 0.7796, 0.9632], ["O", 0.0763, 0.6913, 0.7926], ["Y", 0.2219, 0.4833, 0.9278], ["B", 0.2917, 0.2647, 0.7162], ["B", 0.6088, 0.7624, 0.6944], ["B", 0.1934, 0.3448, 0.8341], ["B", 0.7086, 0.444, 0.8656], ["B", 0.1166, 0.2163, 0.6448], ["O", 0.8845, 0.6969, 0.7477], ["O", 0.2471, 0.8676, 0.7443], ["B", 0.6305, 0.4432, 0.6468], ["O", 0.2695, 0.1031, 0.6334], ["O", 0.6261, 0.7881, 0.9605], ["O", 0.3679, 0.2592, 0.694], ["O", 0.7458, 0.8571, 0.6351], ["O", 0.2733, 0.4531, 0.816], ["B", 0.0615, 0.6553, 0.8205], ["O", 0.9186, 0.2718, 0.6906], ["O", 0.2631, 0.5434, 0.7549], ["O", 0.8134, 0.1644, 0.8888], ["O", 0.6203, 0.6594, 0.8112], ["O", 0.6561, 0.6754, 0.7033], ["B", 0.0827, 0.1624, 0.7469], ["B", 0.2128, 0.8855, 0.7165], ["B", 0.3732, 0.8686, 0.749], ["O", 0.7594, 0.5769, 0.789], ["O", 0.5289, 0.3441, 0.8225], ["O", 0.1131, 0.9594, 0.8193], ["B", 0.5512, 0.151, 0.9487], ["O", 0.743, 0.3832, 0.8425], ["Y", 0.09, 0.4415, 0.7878], ["O", 0.4995, 0.7497, 0.8741], ["O", 0.942, 0.8061, 0.9314], ["O", 0.961, 0.994, 0.9607], ["O", 0.8325, 0.6925, 0.6355], ["B", 0.637, 0.3239, 0.821], ["O", 0.1082, 0.183, 0.6728], ["O", 0.8604, 0.4768, 0.7587], ["O", 0.8556, 0.9752, 0.8508], ["O", 0.0209, 0.0554, 0.7669], ["O", 0.754, 0.1395, 0.8308], ["O", 0.9436, 0.1036, 0.9198], ["Y", 0.4779, 0.4942, 0.8369], ["Y", 0.0565, 0.8737, 0.776], ["B", 0.653, 0.1083, 0.6471], ["O", 0.5369, 0.0015, 0.6345], ["B", 0.8289, 0.8061, 0.6459], ["O", 0.6265, 0.2871, 0.9605], ["B", 0.5362, 0.6655, 0.9484], ["O", 0.6773, 0.3661, 0.6323], ["O", 0.2076, 0.3425, 0.6339], ["B", 0.9084, 0.4555, 0.7336], ["Y", 0.6493, 0.9747, 0.866], ["O", 0.3049, 0.3245, 0.9207], ["O", 0.9722, 0.3749, 0.7364], ["Y", 0.4776, 0.9032, 0.6842], ["O", 0.7359, 0.6066, 0.9154], ["B", 0.9596, 0.271, 0.7179], ["B", 0.9182, 0.0858, 0.9483], ["Y", 0.8947, 0.0485, 0.8055], ["B", 0.9311, 0.2032, 0.9033], ["O", 0.0482, 0.3302, 0.899], ["B", 0.0677, 0.8687, 0.8407], ["O", 0.5512, 0.5718, 0.8858], ["O", 0.0464, 0.5269, 0.8278], ["Y", 0.9197, 0.3413, 0.8559], ["O", 0.0198, 0.531, 0.6369], ["O", 0.4693, 0.6589, 0.9222], ["O", 0.0491, 0.5253, 0.9608], ["O", 0.6445, 0.1401, 0.6744], ["B", 0.8335, 0.5844, 0.7657], ["O", 0.8601, 0.1477, 0.9625], ["B", 0.2696, 0.277, 0.9485], ["Y", 0.8647, 0.6946, 0.7025], ["O", 0.8679, 0.2355, 0.7879]]}, "definitions": "The barrier for holes is the channel's valence edge less the insulator's, and that for electrons is the insulator's conduction edge less the channel's. By our own rule, the glass's valence edge passes over one filled level for every 20 anions, which in oxides usually puts it 0.2 to 0.7 eV under the highest, and with nitrogen can put it further. Its conduction edge passes over up to as many empty levels that are spread over fewer than ten atoms.", "run_times": ["r²SCAN and HSE06 on the channel's crystal (4 atoms): 11 s on 16 vCPUs (Intel Xeon).", "melt, quench and vibrations of the glass with PET-MAD, 6 runs (125 atoms): 1,434 to 1,742 s each on 4 vCPUs (Intel Xeon).", "r²SCAN relaxation of the glass in the DFT code, 6 runs (125 atoms): 213 to 490 s each on 16 vCPUs (AMD EPYC, Intel Xeon).", "levels of the glass in the DFT code, once with HSE06 and twice with dielectric-dependent PBE0, 6 runs (125 atoms): 249 to 910 s each on 16 vCPUs (AMD EPYC, Intel Xeon).", "melt and quench of the insulator on the channel with PET-MAD, 10 runs (302 atoms): 720 to 1,773 s each on 16 vCPUs (AMD EPYC, Intel Xeon).", "r²SCAN relaxation of the stack in the DFT code, 10 runs (392 atoms): 512 to 1,611 s each on 16 vCPUs (AMD EPYC, Intel Xeon)."]}